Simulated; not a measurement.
{"formula": "C18H16N2S4", "space_group": "P2_1/c", "property": "effective masses", "method": {"name": "r²SCAN+rVV10 without spin–orbit coupling or phonons, as the bare bands' conductivity masses, averaged over each edge's carriers at 300 K", "program": "The DFT code and BoltzTraP2 26.3.1"}, "notes": ["A carrier's mass is the harmonic mean over directions.", "The distance to the next band is the least at one k-point, among the states within 0.1 eV of the edge.", "A density-of-states mass gives the effective density of states at 300 K, and can lie under the conductivity mass where a band isn't parabolic.", "Values are capped at 50 mₑ. A heavier mass is only rough, and the interpolation's noise can make it far too light.", "Coordinates of k are in the reciprocal axes of the conventional cell.", "The remaining notes are on the crystal's structure and ground state.", "In a crystal of molecules, the gap in r²SCAN+rVV10 was typically 35 to 45% narrower than by G₀W₀ in our tests."], "caution": "Some of these results are doubtful; see the notes after them.", "values": {"electron_mass_mₑ": 6.0, "electron_masses_by_direction_mₑ": {"at 2° from a": 4.2, "along b": 7.0, "at 2° from the normal to the ab plane": 8.6}, "electron_density_of_states_mass_mₑ": 5.3, "effective_density_of_conduction_states_at_300_K_per_cm3": 3.1e+20, "conduction_bottom_at": "Γ", "distance_to_the_next_conduction_band_eV": 0.0, "hole_mass_mₑ": 6.2, "hole_masses_by_direction_mₑ": {"along b": 2.4, "at 5° from [10−1]": 18, "at 19° from [101]": "over 50"}, "hole_density_of_states_mass_mₑ": 9.0, "effective_density_of_valence_states_at_300_K_per_cm3": 6.8e+20, "valence_top_at": "near k = (0.5, 0.44, 0)", "distance_to_the_next_valence_band_eV": 0.0}, "structure": {"cell": {"a": 10.74, "b": 4.801, "c": 16.396, "beta": 105.43}, "sites": [["C", "4e", 0.0658, 0.072, 0.0094], ["C", "4e", 0.1165, 0.6659, 0.7374], ["C", "4e", 0.1603, 0.5989, 0.4758], ["C", "4e", 0.1514, 0.6331, 0.1869], ["C", "4e", 0.2128, 0.5398, 0.8009], ["C", "4e", 0.2804, 0.557, 0.1977], ["C", "4e", 0.3014, 0.222, 0.4113], ["C", "4e", 0.343, 0.6184, 0.8113], ["C", "4e", 0.3779, 0.6809, 0.2603], ["H", "4e", 0.0159, 0.6113, 0.7285], ["H", "4e", 0.0553, 0.2219, 0.4799], ["H", "4e", 0.0758, 0.5314, 0.1389], ["H", "4e", 0.1039, 0.1, 0.0778], ["H", "4e", 0.1256, 0.6317, 0.4077], ["H", "4e", 0.1771, 0.6976, 0.0068], ["H", "4e", 0.3046, 0.1024, 0.6575], ["H", "4e", 0.4779, 0.6198, 0.2701], ["N", "4e", 0.1927, 0.1528, 0.3586], ["S", "4e", 0.3212, 0.0501, 0.9961], ["S", "4e", 0.4408, 0.0646, 0.395]], "relaxed_in": "r²SCAN+rVV10", "starting_structure": "a measured one from the Crystallography Open Database"}, "ground_state": {"method": "r²SCAN+rVV10", "program": "dft", "energy_above_hull_meV_per_atom": 171, "magnetic_order": "none"}, "notes_on_the_results": {"notes": ["Holes, whose edge lies at a point near k = (0.5, 0.44, 0): 2.44 mₑ along b, 17.5 at 5° from [10−1] and 72 at 19° from [101], with a harmonic mean of 6.23. Their density-of-states mass, with all bands and valleys, is 9.01 mₑ. At the edge's own wavevector, the next band lies 0.04 eV lower. Among the states within 0.1 eV of the edge, that vertical distance falls to zero.", "HSE06 puts the valence top near k = (0, 0.48, 0), so the holes' masses may differ from these.", "The remaining notes are on the crystal's structure and ground state.", "Its volume ends 6% smaller than in the measured structure from which it began. The calculation leaves out thermal and zero-point expansion."], "on_the_method": {"known_error": "We have no test on crystals of molecules or on bands as narrow as its electrons' and holes', whose masses depend strongly on the functional, and whose real carriers often hop as small polarons."}}, "run_times": {"this_property": ["r²SCAN+rVV10 single point with band energies, 6 runs (80 atoms, 16 k-points): from 7 s (bands at 1 k-point) to 96 s (bands at 320 k-points) on 16 vCPUs (AMD EPYC), summing to 3.7 min.", "BoltzTraP2, band interpolation and Boltzmann transport (80 atoms, 12 bands, 260 irreducible k-points): 3 s on 4 vCPUs (AMD EPYC).", "Together these used 60 vCPU-minutes."]}}